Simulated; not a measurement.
{"formula": "CuTiF6", "space_group": "P-1", "property": "lattice thermal conductivity", "of": {"temperature_K": 600}, "method": {"name": "the phonons' Boltzmann equation with three-phonon, four-phonon and isotope scattering but none by spins, and wave-like tunnelling between branches, on forces from r²SCAN", "program": "The DFT code, phono3py 4.13 and FourPhonon 1.3, with our own scripts for the force constants", "known_error": "In our tests near 300 K, some in PBEsol, crystals that were too anharmonic for this method or had imaginary modes came out at 0.3 to 4 times the measured value."}, "notes": ["The crystal is taken as perfectly ordered, and any mixing of its elements on one kind of site, as in a solid solution, would usually lower the conductivity, and greatly if their masses differ widely.", "The forces are those of the antiferromagnetic state that was calculated, at 0 K. Heat that the spins carry is left out, and so is their scattering of phonons. That scattering would lower the lattice's part, above all where the spins are disordered. In our test at 300 K, MnF₂, MnO and MnTe, and NiO and Fe₂O₃ with a U, came out at 0.7 to 1.4 times their measured conductivities, but Cr₂O₃ at 3.4 times.", "An element's sites are numbered in the order in which the structure lists them.", "Wavevectors q are in the reciprocal axes of the conventional cell.", "The remaining notes are on the crystal's structure and ground state.", "r²SCAN can choose the wrong magnetic order, or give one to a crystal that really has none."], "caution": "Some of these results are doubtful; see the notes after them.", "values": {"conductivity_W_per_m_K": null}, "structure": {"cell": {"a": 4.99, "b": 5.098, "c": 5.292, "alpha": 62.46, "beta": 89.75, "gamma": 61.79}, "sites": [["Cu", "1a", 0, 0, 0], ["Ti", "1f", 0.5, 0, 0.5], ["F", "2i", 0.1445, 0.1122, 0.2495], ["F", "2i", 0.2476, 0.1194, 0.7429], ["F", "2i", 0.3985, 0.4529, 0.2724]], "relaxed_in": "r²SCAN", "starting_structure": "a calculated one from the Materials Project"}, "ground_state": {"method": "r²SCAN", "program": "dft", "energy_above_hull_meV_per_atom": 0, "magnetic_order": "antiferromagnetic"}, "notes_on_the_results": {"notes": ["The conductivity isn't settled, since at 600 K the calculated widths of its phonons are on average 12.6% of their frequencies, and we trust this perturbation theory only up to 8%. The fitted force constants give no imaginary phonon.", "The solution itself came to 1.85 W/(m K), as a mean over directions. That and the figures below may be far off, and count as no values. In our tests, crystals that were too anharmonic mostly came out at 0.4 to 0.9 times their measured conductivities, but CuI at 4 times. The force constants were fitted to the forces in 86 randomly displaced supercells, with Born charges found by perturbation theory with PBEsol+U, on the crystal as relaxed in that, with a U of 7 eV on Cu.", "By direction, the solution came to 1.85 W/(m K) along a, 1.55 along b and 2.32 along c, and its principal values are 1.36, 1.84 and 2.34. The lowest lies 9° from the normal to a and c.", "The heat capacity is 3.11 MJ/(m³ K). In displacements as large as classical thermal motion's, the cubic forces are 29% of the harmonic ones. The strongest bonds set that figure, which says little of a loosely held atom. Over all the modes, most of which carry little heat, the phonons' widths are on average 12.6% of their frequencies. Four-phonon collisions make 24% of the scattering of those that carry the heat.", "Half of the heat is carried by phonons below 70 cm⁻¹, and nine tenths below 546, in a spectrum that reaches 735. Half is carried by free paths of over 2.4 nm, in modes that hold 3.0% of the heat capacity. Half is carried by phonons that are faster than 2.6 km/s, and half by those that live longer than 0.92 ps. These medians follow whichever modes still carry the heat, so more scattering can raise them.", "By frequency, in steps of 100 cm⁻¹ from zero, the shares of the heat are 65, 12, 6, 6, 1, 6 and 5%, with 1% above 700. By branch, counted from the lowest at each wavevector, the first 6 carry 29, 22, 15, 2, 2 and 1%, and the other 18 together 28%.", "These are the 8 modes with the largest shares of the heat on this mesh of 1,331 wavevectors, each with its number of equivalent wavevectors, its frequency, speed and lifetime, and their joint share: branch 3 at q = (0, 0, 1/11), ×2, 34 cm⁻¹, 5.2 km/s, 6.4 ps, 1.7%; branch 1 at q = (0, 1/11, 0), ×2, 11 cm⁻¹, 3.1 km/s, 13 ps, 1.2%; branch 3 at q = (0, 1/11, 1/11), ×2, 27 cm⁻¹, 4.7 km/s, 4.4 ps, 1.0%; branch 1 at q = (1/11, 1/11, 1/11), ×2, 15 cm⁻¹, 2.6 km/s, 14 ps, 1.0%; branch 2 at q = (1/11, 0, −1/11), ×2, 22 cm⁻¹, 2.6 km/s, 14 ps, 0.9%; branch 1 at q = (1/11, 1/11, 0), ×2, 14 cm⁻¹, 3.3 km/s, 7.2 ps, 0.8%; branch 2 at q = (0, 1/11, 0), ×2, 15 cm⁻¹, 1.9 km/s, 23 ps, 0.8%; branch 1 at q = (1/11, 0, 0), ×2, 22 cm⁻¹, 3.4 km/s, 6.7 ps, 0.8%. The modes nearest Γ also stand for the longer waves that the mesh misses, so their shares, and those of the lowest frequencies, depend on the mesh. The four-phonon rates are sampled at random, so the lifetime and share of a mode that is scattered mostly that way can be far off.", "It would be 21% higher without four-phonon scattering, the same with one isotope of each element, and 1% lower by relaxation times, which treat every collision as resisting the flow. Tunnelling between modes gives 40% of it, or 0.74 W/(m K), which is left out of the shares of the heat above. Our own correction for the longest sound waves, which phono3py's mesh samples poorly, gives 5% of the conductivity. In grains of 100 nm, whose walls scatter every phonon, it is 1.78 W/(m K), or 96% as much. That includes 0.74 W/(m K) of tunnelling, which was calculated again with the walls' scattering added to the modes' widths. Of the heat in those grains, tunnelling aside, half is carried below 74 cm⁻¹ and nine tenths below 556, and the lowest three branches carry 64%. With tunnelling, the conductivity within such a grain is 1.80 W/(m K) along a, 1.50 along b and 2.21 along c. Tunnelling isn't calculated again for the mean values without four-phonon scattering and with one isotope of each element, but is held at 0.74 W/(m K).", "By the fitted force constants, the lowest optical mode at Γ is 94 cm⁻¹, with 100% of its kinetic energy on F (40% on F2 and 40% on F1); and the lowest mode of the waves that double the cell, at q = (0, 1/2, 0), is 47 cm⁻¹, moving the atoms mostly along a, with 44% of its kinetic energy on F (20% on F1 and 19% on F2), 33% on Cu and 23% on Ti. A mode can be low because its atoms are heavy, so these shares needn't show which atom is held most loosely.", "At 600 K its phonons are strongly damped. Heat then also shifts their frequencies, which is left out, and can change the value by a third or more.", "A separate calculation of its harmonic spectrum, by frozen waves, found no imaginary mode at its own wavevectors.", "The remaining notes are on the crystal's structure and ground state.", "Learned potentials relaxed some other structures of this formula and put them higher, and DFT didn't calculate them, so one may still be lower.", "Without a U, the gap in r²SCAN of a compound with moments on an open d shell can be several times too narrow."]}, "run_times": {"this_property": ["Drawing of randomly displaced supercells: 2 s on 4 vCPUs (Intel Xeon).", "r²SCAN single point, 90 runs (spin-polarised): from 15 s (48 atoms, 2×2×2 k-mesh) to 2.3 min (80 atoms, 18 k-points) on 16 vCPUs, summing to 56 min.", "PBEsol+U single point, 4 runs (16 atoms, spin-polarised): from 11 s (24 k-points, light settings) to 23 s (60 k-points) on 4 vCPUs (AMD EPYC), summing to 60 s.", "PBEsol+U single point (16 atoms, 196 k-points, spin-polarised): 20 s on 16 vCPUs (AMD EPYC).", "PBEsol+U search for the lowest filling of the orbitals, 2 runs (16 atoms, 18 k-points, spin-polarised, light settings): 8 to 33 s each on 4 vCPUs (AMD EPYC).", "PBEsol+U relaxation (16 atoms, 60 k-points, spin-polarised, 8 steps): 20 s on 16 vCPUs (AMD EPYC).", "PBEsol+U single point with band energies, 2 runs (16 atoms, 196 k-points, spin-polarised): 19 s (bands at 22 k-points) and 24 s (bands at 134 k-points) on 16 vCPUs (AMD EPYC).", "PBEsol+U DFPT permittivity and Born charges with their ground state (16 atoms, 60 k-points, further k-points of its own for the field's response, spin-polarised): 45 s on 16 vCPUs (AMD EPYC).", "phono3py and FourPhonon, phonon Boltzmann transport with three-phonon scattering and randomly sampled four-phonon processes, after a fit of force constants to given forces (8 atoms, 1,331 three-phonon q-points): 11 min on 16 vCPUs (AMD EPYC).", "Together these used 18 vCPU-hours."]}}